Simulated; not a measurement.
{"material": "amorphous SiO₂/largely crystalline HfO₂ with an oxide layer of 75% Ca and 25% Na", "family": "dipole layers between amorphous silica and largely crystalline hafnia", "design": {"dopant": "Ca", "codopant": "Na", "share": 25}, "added_cations_1e14_per_cm2": {"Ca": 5.44, "Na": 1.81}, "method": "Learned potentials made this structure. NEP89 quenched the two films, and PET-MAD relaxed them, and then, with every mass set to 25 u, melted the middle of the stack at 5000 K, held it at 3200 K for 4.5 ps, cooled it to 1400 K in 9 ps and then to 100 K, and relaxed it. r²SCAN at 500 eV (PAW, Γ point, dipole correction) then relaxed it for up to 12 steps, towards 0.12 eV/Å. Atoms tagged 0 stayed where the potentials put them, and those tagged 2 moved as one body. The undoped stacks' and crystalline oxides' values were calculated beforehand in the DFT code, with the same PAW files. A threshold shift is the vacuum step of a blank, which is the same stack with a layer of HfO₂, less this stack's.", "check_against_measurements": "This method missed its check: for six elements, differences between mean shifts were 0.32 V off, where 0.25 was allowed and predicting no change gives 0.44. That supports a large change's direction, and not its size. The other quantities are unchecked. No measured shift was compared for Ca. No measured shift was compared for Na.", "limits": "There is no silicon channel, gate metal or fixed charge, and the layer was put at the interface by hand. The potentials have no explicit long-range electrostatics. PET-MAD's energies favour large dipoles more than r²SCAN's do, so it probably exaggerates differences between layers. The slab's free faces can set its gap. The melt's height is fixed by an assumed volume for each oxide, which the added thickness mostly repeats.", "note": "This is one small glass. Its step scatters from glass to glass by 0.6 to 1.2 V, depending on the layer, so only the mean of many is a prediction. A state's shares are as the DFT code divides it among the atoms, and another division would give other shares.", "zero_of_the_shifts": "The blank only adds HfO₂ to HfO₂, which should shift nothing, yet its vacuum step lies 0.26 ± 0.05 V from that of the stack with no layer, for an unknown cause. So the zero of these shifts is unsure by about that much, and those from the blank were mostly more negative than the measured ones.", "threshold_shift_of_all_cells_V": {"mean": -1.138, "standard_error": 0.086, "cells": 128, "mean_from_the_stack_with_no_layer": -0.874}, "r2SCAN": {"vacuum_step_hafnia_less_silica_eV": -0.021, "slab_gap_eV": 3.923, "highest_filled_state_shares": {"O": 0.94, "Si": 0.0, "Hf": 0.05, "Na": 0.01, "Ca": 0.0}, "lowest_empty_state_shares": {"O": 0.63, "Si": 0.14, "Hf": 0.11, "Na": 0.03, "Ca": 0.09}, "threshold_shift_V": -1.906, "largest_force_left_eV_per_angstrom": 0.343, "dopants": {"Ca": {"effective_coordination_number": 4.73, "oxygen_bond_angstrom": 2.375, "share_of_its_oxygens_on_Si": 0.68, "share_of_its_oxygens_on_Hf": 0.5}, "Na": {"effective_coordination_number": 3.9, "oxygen_bond_angstrom": 2.345, "share_of_its_oxygens_on_Si": 0.25, "share_of_its_oxygens_on_Hf": 0.88}}, "Si_O_Si_bridges": 42, "oxygens_on_one_Si": 12, "O_O_bonds": 0}, "structure_from_the_learned_potentials": {"cell_angstrom": [10.5, 10.5, 28.0], "elements": "O O O O Si O O Si Si Si O O Si O O O O Si Si O O O O O Si Si O Si O O O O O Si Si Si O Si Si Si Si O O O O O O Si O O O O O O O O O O Si Si Si O O Si O O Si O O O Si O O O O O Hf O O Hf O O O O Hf O O O O O O O Hf O Hf O Hf O O Hf O O Hf Hf Hf Hf O Hf Hf O O Hf O O Hf O O O O O O Hf Hf O Hf O O O O O Hf Hf Hf O O Hf O Hf O O Hf O O O Na Ca O O Ca Ca O O Ca O O Ca Ca O Na", "tags": "101101000001100010010001011001010111111110001101100101011110111010010001211112222122122111112211122211121112211212122121211121121212222212211222111111111111111", "positions_angstrom": [[1.63, 1.477, 13.99], [8.428, 9.501, 7.163], [1.226, 2.768, 9.327], [3.478, 3.498, 13.741], [6.46, 1.243, 5.686], [9.3, 6.33, 12.952], [7.334, 5.438, 5.403], [0.918, 10.482, 6.2], [5.293, 10.36, 7.931], [8.407, 6.592, 5.862], [3.147, 2.494, 5.769], [7.508, 4.83, 14.338], [5.897, 8.89, 10.276], [2.041, 4.934, 5.74], [6.105, 4.55, 7.653], [6.341, 0.931, 7.279], [5.307, 10.227, 9.53], [0.314, 2.493, 8.013], [7.405, 8.448, 7.858], [1.863, 9.747, 9.835], [0.814, 1.424, 6.923], [8.409, 8.034, 5.031], [5.873, 8.886, 7.47], [4.631, 5.186, 9.885], [0.693, 5.272, 6.607], [5.015, 10.463, 12.466], [5.429, 1.4, 11.836], [3.574, 0.929, 5.815], [9.287, 2.164, 8.406], [5.373, 2.759, 9.48], [3.861, 0.274, 7.29], [3.597, 9.883, 11.859], [2.281, 0.068, 5.302], [0.532, 9.381, 8.988], [1.927, 3.057, 13.668], [1.013, 2.478, 10.907], [3.848, 6.232, 12.178], [0.924, 6.489, 9.416], [9.085, 1.278, 9.768], [7.809, 6.301, 13.612], [2.157, 10.343, 11.31], [7.872, 6.982, 7.354], [10.147, 10.115, 5.252], [5.003, 0.852, 5.016], [6.09, 9.327, 11.829], [0.045, 7.899, 9.423], [0.218, 3.897, 7.272], [6.339, 2.241, 10.729], [4.977, 10.218, 14.039], [9.927, 5.966, 5.836], [1.153, 6.205, 7.835], [4.838, 7.71, 10.151], [7.592, 0.254, 5.026], [0.929, 10.003, 12.293], [3.555, 4.084, 7.78], [7.534, 1.218, 10.181], [2.402, 6.735, 10.047], [6.992, 3.441, 11.537], [0.621, 0.094, 13.821], [6.264, 4.364, 6.021], [3.899, 6.462, 10.605], [9.81, 10.364, 9.439], [0.078, 5.541, 10.374], [4.898, 4.13, 8.694], [2.218, 1.45, 11.2], [6.743, 2.852, 5.572], [3.355, 4.049, 6.154], [9.954, 1.955, 11.009], [0.94, 9.397, 7.404], [4.732, 4.597, 5.466], [8.635, 9.6, 5.554], [7.32, 8.402, 9.528], [4.614, 9.564, 21.168], [7.36, 7.573, 14.509], [2.754, 8.944, 16.786], [6.154, 7.883, 18.842], [6.584, 4.692, 16.196], [7.382, 0.818, 22.928], [2.084, 9.562, 20.962], [0.842, 2.565, 22.55], [7.382, 7.82, 22.94], [8.546, 4.388, 19.293], [7.382, 4.313, 22.934], [4.939, 4.318, 22.976], [4.518, 3.103, 18.188], [4.939, 7.812, 22.979], [4.618, 2.567, 21.163], [0.51, 6.018, 16.999], [3.167, 0.99, 19.411], [8.79, 7.789, 19.339], [5.925, 4.853, 18.223], [2.71, 2.451, 17.329], [6.087, 2.565, 22.557], [9.861, 9.564, 21.171], [3.16, 5.06, 15.407], [4.89, 3.526, 16.263], [7.971, 2.428, 18.702], [4.94, 0.817, 22.979], [7.333, 6.073, 20.979], [6.086, 9.564, 22.56], [1.263, 4.128, 14.67], [3.313, 7.712, 19.387], [7.253, 6.3, 18.903], [0.837, 6.065, 22.553], [1.439, 2.259, 18.839], [9.71, 9.355, 18.375], [2.146, 6.688, 14.711], [3.499, 7.815, 21.448], [6.082, 6.066, 22.56], [7.903, 3.285, 16.823], [3.389, 4.272, 19.362], [8.746, 7.816, 21.461], [10.036, 2.537, 17.936], [7.332, 9.566, 20.975], [1.941, 6.087, 18.784], [4.616, 6.067, 21.16], [10.194, 4.319, 22.981], [0.84, 0.218, 18.555], [2.136, 7.818, 22.926], [8.607, 0.634, 19.366], [9.862, 6.068, 21.167], [9.761, 4.56, 17.575], [6.387, 9.886, 18.835], [4.646, 9.944, 17.985], [3.502, 4.316, 21.445], [7.749, 9.784, 17.441], [8.098, 5.894, 17.107], [2.089, 2.567, 20.962], [3.12, 5.846, 17.205], [2.136, 4.312, 22.919], [2.652, 9.552, 18.76], [3.504, 0.815, 21.445], [8.75, 4.317, 21.46], [10.195, 0.816, 22.979], [9.865, 2.569, 21.167], [0.841, 9.562, 22.552], [0.995, 8.058, 18.452], [8.752, 0.816, 21.457], [2.135, 0.813, 22.916], [6.072, 1.761, 18.566], [1.205, 7.884, 16.169], [2.086, 6.071, 20.966], [10.193, 7.813, 22.984], [7.338, 2.571, 20.973], [4.557, 7.577, 17.372], [5.167, 7.639, 13.595], [9.584, 0.436, 14.023], [1.369, 9.554, 14.786], [8.481, 6.304, 10.793], [5.396, 4.503, 12.81], [6.769, 6.341, 12.318], [4.988, 5.799, 14.975], [0.986, 5.864, 12.832], [0.807, 4.388, 18.951], [9.947, 8.798, 16.476], [3.3, 0.313, 15.647], [8.233, 9.493, 15.255], [1.213, 3.503, 12.172], [8.695, 2.654, 13.164]]}, "structure_after_r2SCAN": {"cell_angstrom": [10.5, 10.5, 28.0], "elements": "O O O O Si O O Si Si Si O O Si O O O O Si Si O O O O O Si Si O Si O O O O O Si Si Si O Si Si Si Si O O O O O O Si O O O O O O O O O O Si Si Si O O Si O O Si O O O Si O O O O O Hf O O Hf O O O O Hf O O O O O O O Hf O Hf O Hf O O Hf O O Hf Hf Hf Hf O Hf Hf O O Hf O O Hf O O O O O O Hf Hf O Hf O O O O O Hf Hf Hf O O Hf O Hf O O Hf O O O Na Ca O O Ca Ca O O Ca O O Ca Ca O Na", "tags": "101101000001100010010001011001010111111110001101100101011110111010010001211112222122122111112211122211121112211212122121211121121212222212211222111111111111111", "positions_angstrom": [[1.609, 1.576, 13.91], [8.428, 9.501, 7.163], [1.266, 2.793, 9.28], [3.443, 3.528, 13.808], [6.46, 1.243, 5.686], [9.293, 6.243, 12.853], [7.334, 5.438, 5.403], [0.918, 10.482, 6.2], [5.293, 10.36, 7.931], [8.407, 6.592, 5.862], [3.147, 2.494, 5.769], [7.547, 4.776, 14.194], [5.912, 8.888, 10.263], [2.041, 4.934, 5.74], [6.105, 4.55, 7.653], [6.341, 0.931, 7.279], [5.297, 10.23, 9.527], [0.314, 2.493, 8.013], [7.405, 8.448, 7.858], [1.971, 9.805, 9.785], [0.814, 1.424, 6.923], [8.409, 8.034, 5.031], [5.873, 8.886, 7.47], [4.653, 5.193, 9.864], [0.693, 5.272, 6.607], [5.1, 10.537, 12.427], [5.517, 1.49, 11.8], [3.574, 0.929, 5.815], [9.287, 2.164, 8.406], [5.37, 2.738, 9.428], [3.861, 0.274, 7.29], [3.642, 9.99, 11.883], [2.281, 0.068, 5.302], [0.605, 9.398, 9.005], [1.887, 3.152, 13.626], [1.065, 2.54, 10.867], [3.876, 6.18, 12.166], [0.911, 6.477, 9.413], [9.137, 1.28, 9.783], [7.816, 6.279, 13.518], [2.231, 10.439, 11.251], [7.872, 6.982, 7.354], [10.147, 10.115, 5.252], [5.003, 0.852, 5.016], [6.116, 9.359, 11.805], [0.155, 7.927, 9.453], [0.218, 3.897, 7.272], [6.405, 2.272, 10.644], [5.123, 10.374, 14.002], [9.927, 5.966, 5.836], [1.153, 6.205, 7.835], [4.813, 7.73, 10.172], [7.592, 0.254, 5.026], [0.934, 10.138, 12.157], [3.555, 4.084, 7.78], [7.577, 1.21, 10.158], [2.386, 6.665, 10.094], [7.062, 3.56, 11.3], [0.675, 0.167, 13.713], [6.264, 4.364, 6.021], [3.91, 6.448, 10.603], [9.887, 10.385, 9.445], [0.047, 5.477, 10.29], [4.898, 4.13, 8.694], [2.306, 1.546, 11.14], [6.743, 2.852, 5.572], [3.355, 4.049, 6.154], [10.016, 2.01, 10.978], [0.94, 9.397, 7.404], [4.732, 4.597, 5.466], [8.635, 9.6, 5.554], [7.31, 8.441, 9.503], [4.978, 9.74, 20.888], [7.353, 7.525, 14.44], [3.024, 9.202, 16.511], [6.488, 7.993, 18.532], [6.701, 4.657, 16.092], [7.746, 0.994, 22.648], [2.449, 9.738, 20.682], [1.206, 2.74, 22.27], [7.746, 7.996, 22.66], [8.906, 4.53, 19.012], [7.746, 4.489, 22.654], [5.303, 4.494, 22.696], [4.785, 2.977, 18.119], [5.303, 7.988, 22.699], [4.982, 2.742, 20.883], [0.877, 6.138, 16.721], [3.61, 1.277, 19.06], [9.124, 7.952, 19.072], [6.271, 4.866, 18.087], [2.935, 2.714, 17.023], [6.451, 2.741, 22.277], [10.225, 9.74, 20.891], [3.08, 5.189, 15.325], [5.404, 3.159, 16.214], [8.308, 2.565, 18.448], [5.304, 0.993, 22.699], [7.698, 6.249, 20.699], [6.45, 9.74, 22.28], [1.157, 4.223, 14.592], [3.647, 7.91, 19.115], [7.584, 6.415, 18.626], [1.201, 6.241, 22.273], [1.714, 2.497, 18.58], [10.022, 9.552, 18.176], [2.294, 6.797, 14.482], [3.863, 7.99, 21.168], [6.446, 6.241, 22.28], [8.246, 3.348, 16.531], [3.703, 4.371, 19.086], [9.11, 7.992, 21.181], [10.376, 2.691, 17.627], [7.696, 9.742, 20.695], [2.24, 6.274, 18.56], [4.98, 6.242, 20.88], [10.559, 4.494, 22.701], [1.212, 0.409, 18.32], [2.5, 7.994, 22.646], [9.052, 0.826, 19.107], [10.226, 6.244, 20.887], [10.069, 4.696, 17.257], [6.685, 10.013, 18.616], [4.962, 10.098, 17.72], [3.866, 4.492, 21.165], [8.061, 9.982, 17.248], [8.391, 5.952, 16.839], [2.453, 2.743, 20.682], [3.444, 6.105, 17.016], [2.5, 4.488, 22.639], [2.99, 9.736, 18.482], [3.868, 0.991, 21.165], [9.114, 4.493, 21.18], [10.56, 0.992, 22.699], [10.229, 2.744, 20.887], [1.205, 9.738, 22.272], [1.326, 8.231, 18.197], [9.117, 0.992, 21.177], [2.5, 0.988, 22.636], [6.471, 1.753, 18.474], [1.468, 8.088, 15.972], [2.45, 6.247, 20.686], [10.557, 7.989, 22.704], [7.702, 2.746, 20.693], [4.856, 7.806, 17.099], [5.168, 7.582, 13.536], [9.647, 0.471, 14.019], [1.505, 9.595, 14.548], [8.326, 5.391, 10.846], [5.397, 4.439, 12.833], [6.737, 6.293, 12.263], [5.018, 5.636, 14.868], [0.978, 5.955, 12.672], [1.105, 4.564, 18.693], [10.182, 8.906, 16.299], [3.592, 0.685, 15.515], [8.375, 9.42, 15.127], [1.288, 3.6, 12.097], [8.815, 2.695, 14.298]]}, "run_times": ["melt and quench of 2 cells with the learned potential PET-MAD, 64 runs (159 atoms): 2,047 to 5,089 s each on 4 vCPUs (AMD EPYC, Intel Xeon).", "r²SCAN relaxation, 128 runs (159 atoms): 94 to 1,174 s each on 16 vCPUs (AMD EPYC, Intel Xeon).", "HSE06 single point, 4 runs (159 atoms): 416 to 817 s each on 16 vCPUs (AMD EPYC, Intel Xeon)."]}